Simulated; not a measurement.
{"formula": "FrNi2Te3", "space_group": "P-3m1", "property": "relaxed structure and formation energy", "method": {"name": "r²SCAN+rVV10", "program": "dft", "known_error": "On compounds with a large volume per atom in our tests, it missed measured formation enthalpies by 0.06 eV per atom and volumes by 1.7% on average."}, "notes": ["DFT took every step of the relaxation. No distortion of lower symmetry was looked for, except any that an order of spins or orbitals brings, so the crystal may be unstable against one.", "The values with spin–orbit coupling rest on a further run, with no atom moved. All the others leave it out.", "The hull is built from a list of measured and predicted phases of these elements, in the same method. Most of those were relaxed by a learned potential and then loosely by DFT, which in a few left the potential's cell as it was.", "A label such as Ni1 counts that element's sites, in the structure's order.", "Our list of phases has no other structure of this formula, so none was compared.", "Nearly all the compounds of Fr from which the hull is built are copies of like elements' compounds, so a missing competing phase is likelier than usual.", "Francium has no stable isotope, so this crystal is radioactive.", "Without spin–orbit coupling, a narrow gap in r²SCAN+rVV10 of a compound of Sb, Te, Hg or Tl can be too wide as well as too narrow."], "caution": "Some of these results are doubtful; see the notes after them.", "structure": {"cell": {"a": 7.586, "c": 7.486}, "sites": [["Fr", "2d", "1/3", "2/3", 0.3746], ["Ni", "1a", 0, 0, 0], ["Ni", "3e", 0.5, 0, 0], ["Te", "6i", 0.171, 0.829, 0.8331]], "relaxed_in": "r²SCAN+rVV10", "before_relaxation": {"source": "a guess, made by putting other elements into another crystal's structure, with its cell estimated from like compounds, by learned potentials and a fit to DFT's volumes", "space_group": "P-3m1", "cell": {"a": 7.662, "c": 7.653}, "sites": [["Fr", "2d", "1/3", "2/3", 0.3756], ["Ni", "1a", 0, 0, 0], ["Ni", "3e", 0.5, 0, 0], ["Te", "6i", 0.1722, 0.8278, 0.8359]]}}, "values": {"formation_energy_eV_per_atom": -0.446, "energy_above_hull_meV_per_atom": 36, "band_gap_eV": 0.32, "gap_is_direct": false, "least_direct_gap_eV": 0.51, "density_g_per_cm3": 6.44, "volume_Å3_per_atom": 31.09, "magnetic_order": "none", "formation_energy_with_spin_orbit_eV_per_atom": -0.441, "band_gap_with_spin_orbit_eV": 0.32, "least_direct_gap_with_spin_orbit_eV": 0.4, "dimensions_of_bonding": 3, "is_polar": false, "nearest_neighbours_Å": {"Ni–Te": 2.5, "Fr–Ni": 3.56}, "neighbours": {"Fr": "3 Ni at 3.56 Å and 9 Te (3 at 4.04 and 6 at 4.10 Å) [3 more Te at 4.58 Å]", "Ni1": "6 Te at 2.57 Å [NiTe₆ octahedron, angles 82 to 98°]", "Ni2": "4 Te at 2.50 Å and 2 Fr at 3.56 Å [NiTe₄ square, angles 85 to 95°]", "Te": "3 Ni (2 at 2.50 and 1 at 2.57 Å) and 3 Fr (1 at 4.04 and 2 at 4.10 Å)"}, "shortest_distances_of_other_pairs_Å": {"Ni–Ni": 3.79}, "lowest_mixture_of_other_formulas": [{"formula": "NiTe", "space_group": "R3m", "share_of_atoms": 0.667, "formation_energy_eV_per_atom": -0.208, "structure_is_by_analogy": true}, {"formula": "Fr2Te2", "space_group": "Pbam", "share_of_atoms": 0.333, "formation_energy_eV_per_atom": -1.03, "structure_is_by_analogy": true}], "energy_above_that_mixture_meV_per_atom": 36}, "notes_on_the_results": {"notes": ["With a gap as narrow as this crystal's, r²SCAN+rVV10 can put the wrong valley lowest, as it does in Ge.", "Through its 6 Te, Ni1 shares edges with 6 Ni. Through its 4 Te, Ni2 shares edges with 2 Ni, and corners with 4 Ni (Ni–Te–Ni 99°). That count leaves out Fr.", "The formation energy is relative to bcc Fr (a calculated form, as the solid has never been made), ferromagnetic fcc Ni and trigonal Te.", "The relaxed crystal is itself among the listed phases, one built by analogy with a form of CsNi₂Te₃.", "No lower state came from starting with parallel spins.", "The band gap is indirect, from K to a point near k = (0.46, 0, 0.2). The least direct gap lies at a point near k = (0.46, 0, 0.16). Here k is in the reciprocal axes of the conventional cell.", "Spin–orbit coupling changes the gap by at most a third, and on average narrows the direct gaps by under a third of the least one, so the bands are taken not to be inverted by it."]}, "run_times": {"relaxation_and_ground_state": ["r²SCAN+rVV10 single point, 6 runs (12 atoms): from 33 s (48 k-points, light settings) to 1.9 min (48 k-points, spin-polarised, light settings) on 4 vCPUs (Intel Xeon), summing to 7.8 min.", "r²SCAN+rVV10 relaxation (12 atoms, 4×4×4 k-mesh, 7 steps): 61 s on 16 vCPUs (AMD EPYC).", "r²SCAN+rVV10 single point with band energies, 3 runs (12 atoms, 80 k-points): from 24 s (bands at 32 k-points) to 41 s (bands at 59 k-points) on 16 vCPUs (Intel Xeon), summing to 96 s.", "r²SCAN+rVV10+SOC single point with band energies, 2 runs (12 atoms, 48 k-points): 1.9 min (bands at 12 k-points) and 14 min (with a search for the band edges over many further k-points) on 16 vCPUs (Intel Xeon).", "Together these used 5.4 vCPU-hours."]}}